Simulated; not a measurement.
{"formula": "Ti6PtGa", "space_group": "Pm-3", "property": "magnetic ground state among collinear orders", "method": {"name": "r²SCAN", "program": "dft", "known_error": "On metals with no moment on V to Ni or in an f shell in our tests, it told rightly whether a magnet has a net moment or is an antiferromagnet in 4 of 7, gave moments to 7 of 18 that have no magnetic order, and made weak magnets' moments several times too large. Its competing phases and elements may have used any of our builds. Put on one zero, their energies agreed within 0.13 meV per atom in nine of ten, but about one magnetic run in fifty ended in another state."}, "notes": ["The moments are spins alone, and a site's is that within a sphere whose radius is about 0.4 of its atom's shortest bond.", "The values with spin–orbit coupling rest on a further run, with no atom moved and the spins started along c. All the others leave it out.", "The polarisation is averaged over about 0.1 eV."], "caution": "Some of these results are doubtful; see the notes after them.", "values": {"magnetic_order": "ferromagnetic", "kind_of_order_is_decided_in_this_method": false, "net_moment_μB_per_formula_unit": 0.66, "magnetisation_T": 0.06, "site_moments_μB": {"Ti": 0.07}, "spin_polarisation_at_fermi_level_percent": 3, "with_spin_orbit": {"net_spin_moment_μB_per_formula_unit": 0.63}, "without_it_on_the_same_k_points": {"net_spin_moment_μB_per_formula_unit": 0.51}}, "structure": {"cell": {"a": 5.04}, "sites": [["Ti", "6f", 0.2451, 0, 0.5], ["Pt", "1a", 0, 0, 0], ["Ga", "1b", 0.5, 0.5, 0.5]], "relaxed_in": "r²SCAN", "starting_structure": "a calculated one from the Open Quantum Materials Database"}, "ground_state": {"method": "r²SCAN", "program": "dft", "energy_above_hull_meV_per_atom": 10}, "notes_on_the_results": {"notes": ["The magnetic order is undecided, since the lowest states are too close to rank with confidence. One of them has opposed spins and no net moment, and the values are for another. DFT often gives a metal weak moments that the real one lacks, so this one's may not be real.", "This is the lowest state found from eight collinear starts. With the full k-points, and relaxed only where that promised a gain, the best other state, in which the share of Ti–Ti pairs that are opposed is all at 2.57 Å, lies within 0.1 meV per Ti of it."]}}